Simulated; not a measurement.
{"formula": "SrB2O(OH)6·2H2O", "space_group": "P-1", "property": "refractive index and optical absorption", "method": {"name": "r²SCAN+rVV10 by independent particles, moved to HSE06's gap, without excitons, local fields, phonons or spin–orbit coupling", "program": "dft", "known_error": "In our tests on 54 crystals with direct gaps over 1.2 eV, it missed the refractive index measured below the gap by 3% on average, while Abbe numbers were about a quarter too high, and absorption near the edge was often only half the measured."}, "notes": ["Local fields would lower the index and the absorption most for light polarised perpendicular to its layers. In our tests on four layered semiconductors, that index less the one within the layers was 0.2 to 0.6 too high, so a large birefringence may be half the real one, and a small one many times too small or of the wrong sign.", "The onsets share the error of HSE06's gap. In our tests on 19 crystals other than halides to which it gave over 6 eV, HSE06 missed the measured gap, mostly an edge of absorption, by 0.65 eV on average, and was usually too narrow.", "The remaining notes are on the crystal's structure and ground state.", "The gap in r²SCAN+rVV10 is typically 20 to 30% too narrow, by our tests."], "values": {"refractive_index_at_long_wavelengths": 1.53, "electronic_permittivity": 2.34, "refractive_index_at_589_nm": 1.54, "refractive_index_at_589_nm_by_polarisation": {"at 41° from c": 1.53, "at 13° from b": 1.54, "at 15° from a": 1.55}, "birefringence_at_long_wavelengths": 0.021, "birefringence_at_589_nm": 0.021, "abbe_number": 89, "onset_of_direct_absorption_at_1_per_μm_eV": 7.5, "onset_above_band_gap_eV": 0.4, "onset_of_direct_absorption_at_10_per_μm_eV": 8.61, "direct_absorption_at_589_nm_per_μm": 0, "efficiency_of_an_ideal_solar_cell_0.5_μm_thick_by_direct_absorption_percent": 0.0}, "structure": {"cell": {"a": 6.679, "b": 7.768, "c": 8.18, "alpha": 68.79, "beta": 68.06, "gamma": 73.55}, "sites": [["Sr", "2i", 0.0989, -0.0028, 0.2287], ["H", "2i", 0.0827, 0.6648, 0.6103], ["H", "2i", 0.1525, 0.2622, 0.4104], ["H", "2i", 0.1711, 0.4158, 0.0353], ["H", "2i", 0.1978, 0.6951, 0.0455], ["H", "2i", 0.2643, 0.5015, 0.2739], ["H", "2i", 0.3076, 0.4357, 0.4713], ["H", "2i", 0.3773, 0.4757, 0.6899], ["H", "2i", 0.4036, 0.9214, 0.4467], ["H", "2i", 0.4128, 0.7677, 0.7009], ["H", "2i", 0.4781, 0.1951, 0.0185], ["B", "2i", 0.1326, 0.3201, 0.8433], ["B", "2i", 0.3598, 0.994, 0.7912], ["O", "2i", 0.0162, 0.2199, 0.4369], ["O", "2i", 0.1054, 0.5999, 0.1243], ["O", "2i", 0.1646, 0.1371, 0.8216], ["O", "2i", 0.2067, 0.2995, 0.9998], ["O", "2i", 0.2436, 0.4616, 0.6784], ["O", "2i", 0.3109, 0.8862, 0.6954], ["O", "2i", 0.3638, 0.4197, 0.3457], ["O", "2i", 0.3748, 0.8685, 0.9746], ["O", "2i", 0.4356, 0.9349, 0.3164]], "relaxed_in": "r²SCAN+rVV10", "starting_structure": "a guess, made by putting other elements into another crystal's structure, and relaxing or resizing it with learned potentials"}, "ground_state": {"method": "r²SCAN+rVV10", "program": "dft", "energy_above_hull_meV_per_atom": 0, "magnetic_order": "none"}, "notes_on_the_results": {"notes": ["Every transition is moved up by 1.37 eV, which makes the least direct gap 7.18 eV, as in HSE06. The band gap in HSE06 is 7.10 eV, and without phonons nothing is absorbed between the two.", "The transition across r²SCAN+rVV10's least direct gap, at Γ, is forbidden or nearly so: its Kane energy 2|p|²/m is under 0.01 eV. The first transition at that point whose mean Kane energy is 1 eV or more lies 0.78 eV higher.", "Direct absorption that is under 1 per μm, but can still matter in a thick piece, begins at the least direct gap of 7.18 eV.", "Some polarisation reaches 1 per μm at 7.33 eV, and at 7.70 eV all of them do, a spread of 0.37 eV. The first polarisation lies at 28° from b and the last at 7° from a, 88° apart.", "Up to 14 eV, the mean ε₂, smoothed by 0.1 eV, has a peak of 1.7 at 11.7 eV."]}, "run_times": {"this_property": ["HSE06 single point with band energies (44 atoms, 18 k-points, bands at 6 k-points): 31 s on 16 vCPUs (Intel Xeon).", "r²SCAN+rVV10 single point with independent-particle optics (44 atoms, 60 k-points, 191 bands, k·p interpolation between the k-points): 58 s on 16 vCPUs (Intel Xeon).", "r²SCAN+rVV10 single point with independent-particle optics (44 atoms, 60 k-points, 1 k-point for the optics, 82 empty bands): 24 s on 16 vCPUs (Intel Xeon).", "Together these used 30 vCPU-minutes."]}}